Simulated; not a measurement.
{"film": "Cu", "face": "Cu(111)", "precursor": "[Cu(Me-amd)]2", "co_reactants": ["CH3CH2OH"], "abbreviations": {"HMe-amd": "N,N'-dimethylacetamidine, C4H10N2", "Me-amd": "N,N'-dimethylacetamidinate, C4H9N2"}, "about": "A calculated cycle of thermal atomic layer deposition (ALD), in growth on one face of the film itself, so it says nothing of nucleation on another material. Its values are calculated, and use a measurement only where they say so. The precursor and the process may never have been tried, and volatility wasn't calculated. * marks an adsorbed species, (g) a gas and (s) a solid. Formulas show which atoms are joined, and no multiple bonds.", "caveat": "In rev-vdW-DF2's tests of this slab with Cl, CO and an adatom, a finer k-mesh than the energies' moved an energy of adsorption by up to 0.02 eV (1.4%), a wider cell (where the site was the same) by 0.03 eV (2.2%), and more held layers by 0.04 eV (3.0%), where the percentages are of those energies' mean size.", "series": ["Thermal ALD on Cu(111) with CH3CH2OH, in which the metal's precursor changes", "Thermal ALD on Cu(111) from [Cu(Me-amd)]2, in which the co-reactant changes", "Thermal ALD from [Cu(Me-amd)]2 and CH3CH2OH, in which the film or its face changes"], "conditions": "[Cu(Me-amd)]2 at 10 Pa for 2 s, then CH3CH2OH at 100 Pa for 10 s, each followed by 5 s in vacuum. Single Cu(Me-amd) units are in equilibrium with larger molecules, which are taken to land as such units with no barrier.", "method": {"slab": "The slab was cut from the crystal at rev-vdW-DF2's lattice (a = 3.608 Å), and is 6.2 Å thick, with its lowest 50% of atoms held.", "dft": "Plane-wave PAW DFT in our DFT code. Each adsorbed fragment and each step was calculated alone on a slab about 11 to 14 Å wide. Learned potentials proposed poses and paths, and rev-vdW-DF2 gave the structures and the adsorbates' harmonic vibrations. r²SCAN+rVV10, optB88-vdW and RPBE are single points on those. optB88-vdW is close kin to rev-vdW-DF2, so their agreement shows little. RPBE has no dispersion, and can leave a molecule unbound on those structures, which acts as a false barrier to its landing, so its kinetics means little for bulky precursors.", "network": "The steps were listed by rule: the loss of each ligand, the scissions of small fragments, chosen transfers of H and of ligands, and the ways to volatile products. A step outside that list may be faster. A metal complex or silane that any of our cycles doses is taken only in the pose in which it lands, even where a step makes it on the face. Some have a form that is lower by 0.2 to about 2 eV, so such a step can be far too slow. A larger ligand breaks down only by the one or two routes that a rough search with the learned potential PET-MAD found easiest, and takes H in one order. That choice matters: for one Ru precursor, adding other cycles' carbon fragments cut the growth 7 to 600 times, and the precursor's own deposition thousands of times.", "rates": "Harmonic transition-state theory, on the adsorbates' own modes less a saddle's lowest, with those under 50 cm⁻¹ raised to that, and ideal gases with their full entropy. There's no tunnelling, and equivalent paths count once. Diffusion and a molecule's landing in its adsorbed state are assumed to have no barrier. An atom joins or leaves a solid, with no barrier, as a bare adatom. On a flat face a lone one usually lies well above the solid, so the last ligand may leave more easily at a real step or island. A metal atom can also do so with one of the face's O, as at a kink, and in a further run with one halogen. Either can give etching, which may or may not be real. Where DFT's layers of a compound film's own elements, or of Al or Zn, gather into islands, atoms also pass straight between those and the solids, which can speed etching as well as growth, though a step's values are a lone adatom's. Other atoms first have to leave theirs.", "simulation": "Our own mean-field rate equations, with 15 sites a nm² and nothing fitted to measurements, ran from the clean face for up to 100 cycles. Residues can go on building up for thousands, so even a growth that isn't marked as still changing may later fall, or stop. By-products never return, one with a metal, Si or B but no C or H leaves no faster than its vapour pressure in that functional allows (where it isn't also a reactant, and the calculated solids and 100 Pa of O2 can make it up; RPBE's is often many powers of ten above the others', and can give false etching), and the face keeps its structure. In a cycle, residues stay on top and block the face, and a solid that their chemical potentials favour is only noted. The precursor was also run by itself, on the steps that all its cycles on this face share, and once more with its metal's carbides, nitrides, oxides and phosphides free to grow and one atomic layer of the film within reach. Any carbon of its own can also become graphite, with no barrier, in a third such run, and in no other. In those three its own O, and its N except on a nitride, are crowded as its other fragments are. No other solid has a surface of its own, so the model can miss the growth of an oxide that ends a real window. The cycles ended sooner only where they repeated exactly, or were very slow to integrate. Any others are marked as still changing if their deposit varied by over 5% plus 0.005 atoms a nm² in the last 30, unless they swing. A swing's mean can depend on the time steps. Bare foreign adatoms that are under 1e-20 a site name no solid, unless the face also holds islands of them, or bare carbon chains.", "crowding": "A fragment's binding weakens as in DFT's layers of it, or of one with the same two or more atoms other than H, and steeply beyond the densest, which a small cell can make too sharp for a large ligand. Any other, and NH3, is raised by the layer's spreading pressure times its van der Waals footprint, and if it's volatile by at most its binding. Any attraction in DFT's layers is left out, unless single atoms gather into islands. A gas with a calculated vapour pressure counts as volatile above 1e-4 Pa, a sharp switch that can itself start or stop the growth. Only this cycle's own layers lend their curves, so another cycle on this face may crowd the same fragment differently. A molecule that may lie on top of the layer takes almost no room, so one that evaporates slowly can pile up past a layer. A metal complex's saddle is raised as its reactants are, and any other by the mean of its two sides. There are no hydrogen bonds between unlike species, so NH3 and H2O are hindered too much. In 5678 of our rev-vdW-DF2 calculations of a fragment or a saddle in a layer of another, made after this rule was chosen, the mean rise was 0.52 eV, and 0.80 eV by this rule, whose mean error was 0.50 eV (77% of the rises' mean size). 40% of those layers were of O, CO, Cl or F, and 75% on pure metals. A full layer can jam, since a step's products need their whole size in it, which can give a false lack of growth. Growth can be very sensitive to those sizes: making one residue 7% smaller cut one cycle's a hundredfold, and giving fragments that differ only in H their own sizes, in place of one, moved some onsets by over 200 K, in several functionals alike. The model also assumes that H crowds only H, that bare metal atoms crowd only each other, that a co-reactant's own O, N, halogen, Si, B, Al or Zn species crowd only each other (but for O beside a halide or oxide precursor), and that all the rest crowd each other. In DFT's layers those groups do crowd each other. The assumption stands in for a real layer's defects and for reactions on top of it, so the groups' amounts can add up to more than a real face holds. One further run has a single group. Where a layer was calculated in two cells, and its lone fragment binds more strongly in the wider one than in the narrower, that gain is left out, as is any smaller repulsion."}, "checks_against_measurements": ["This model missed our pass mark against published processes (70% of each outcome right, and temperatures within 50 K, better than guessing their median and 75% in order). So did an earlier version, whose cases guided its changes. It ran at its own doses, on flat faces, and is fitted to no case, but wasn't built blind to any. Growth counted, self-limited or not, at any temperature that the paper tried, unless one foreign solid stayed favoured. The figures are rev-vdW-DF2's. Its new cases are too few for a pass. Of 6 processes that grew the metal, it grew it in 3, but all of those are just old cases with one more dose. In 6 that grew an oxide or a nitride, it grew no metal, but nothing else either. For 7 precursors, its temperatures of decomposition were a mean 219 K from the published ones (42% of the absolute temperature; +162 K with its sign), or 120 K (23%; +40 K) if their carbon can become graphite, against 85 K for guessing their median. Many of the published ones are only upper bounds, and one is disputed. On the old cases, which are no test of the changes, it grew the metal in 19 of the 24 that did (RPBE in 4, and rev-vdW-DF2 in 2 if every adsorbate crowds every other), and wrongly in 3 of the 11 that didn't. It was off by 78 K (16%; +58 K) in 18 lowest reported temperatures of growth, against 47 K for guessing, and by 267 K (50%; +255 K) in 8 of decomposition, or 126 K (24%; +37 K) with graphite, against 86 K. Temperatures outside 50 to 650 °C count as those ends, and without graphite 9 of the 15 precursors didn't decompose below 650 °C. Most of the processes that grew the metal burn the ligands of Ru, Rh or Ir, and none confirms the model's growth from a chloride, or of a silicide or an aluminide.", "The model also missed our pass mark on published processes for Co, Cu, Ni, Pt, W and four nitrides, with no silicide or aluminide among them. They were listed beforehand, but the model was then changed after runs on closely related cycles, and a few weren't calculated. In rev-vdW-DF2 it grew the metal in 13 of 15 that did (7 if every adsorbate crowds every other, and 4 in RPBE), though two of those were only a Cu precursor's own decomposition. The count stayed at 13 until more of nitrogen's steps were added, which made it 14, but that came after these results had been seen, so the gain is no test. It grew the metal in just 2 of 12 more that had been set aside as poorer tests. It grew a conducting nitride in 2 of 10 that did, and only from 450 °C. Of 28 that gave an oxide, another nitride or nothing, it wrongly grew the conductor in 11 (4 with that crowding), and nothing in 14. With O₂ or O₃ as the only co-reactant, all 12 processes of Co, Cu, Ni and W really gave oxides, but it gave the metal in 7. It was off by a mean 122 K (23% of the absolute temperature; +89 K with its sign) in 11 lowest reported temperatures of growth, most of all on the nitrides, against 79 K for guessing their median. In 11 temperatures of decomposition, many only bounds and none on Cu or Ni, it was off by 264 K (51%; +264 K), or 135 K (26%; +84 K) with graphite, against 66 K. Those figures count as 650 °C the 2 that didn't grow below that, and the 7 that didn't decompose (1 with graphite).", "Against the tabulated enthalpies of 26 whole reactions of 12 precursors (halides, carbonyls and RuO₄), for each molecule of precursor, the mean absolute error was 1.57 eV (47% of the mean size) in rev-vdW-DF2, 1.59 (47%) in r²SCAN+rVV10, 1.94 (57%) in optB88-vdW and 1.76 (52%) in RPBE. Every one was too far uphill in every method, so the methods' spread doesn't show this error. VASP repeated three of them in all but RPBE, and was a further 0.05 to 0.36 eV uphill (2% to 13% of the error). In rev-vdW-DF2, 93 differences between them of over 0.3 eV (5.1 on average) were 15% off, and 95% had the right sign. So rev-vdW-DF2 missed our pass mark (0.5 eV and 15%). For 3 that burn two precursors' ligands, the mean absolute error was 5.53 eV (8.9% of the mean size) in rev-vdW-DF2, 4.46 (7.1%) in r²SCAN+rVV10, 5.67 (9.1%) in optB88-vdW and 4.88 (7.8%) in RPBE. So rev-vdW-DF2 missed our pass mark (the same).", "Against 15 barriers of small molecules on Ru, Rh, Ir and NiAl, derived from measurements (three are those of functionals that match molecular beams, one of them RPBE), the mean absolute error was 0.41 eV (46% of the mean size) in rev-vdW-DF2, 0.50 (55%) in r²SCAN+rVV10, 0.35 (39%) in optB88-vdW and 0.16 (18%) in RPBE. On average rev-vdW-DF2 put the 7 from the gas 0.56 eV (77%) too low, the 5 splittings on the surface 0.29 eV (31%) too low and the 3 recombinations 0.28 eV (22%) too high. In rev-vdW-DF2, 29 differences between them of over 0.2 eV (0.87 on average) were 58% off, and 86% had the right sign. So rev-vdW-DF2 missed our pass mark (0.2 eV and 25%, with differences under 50% off and 85% right in sign). RPBE met it. Trends between faces are barely tested. No measured case had a halogen, a precursor or a large ligand, or was on Mo or a silicide.", "Against 9 binding energies of H, O and small molecules on Ru, Rh and Ir, derived from measurements, the mean absolute error was 0.33 eV (29% of the mean size) in rev-vdW-DF2, 0.49 (43%) in r²SCAN+rVV10, 0.33 (29%) in optB88-vdW and 0.29 (25%) in RPBE. In rev-vdW-DF2, all of them were too strong. RPBE's error is mostly that of NH₃ and two alkanes, which it binds too weakly or not at all. In rev-vdW-DF2, 7 differences between them of over 0.2 eV (0.61 on average) were 25% off, and 100% had the right sign. So rev-vdW-DF2 missed our pass mark (0.2 eV and 25%, with differences under 50% off and 85% right in sign). Trends between faces are barely tested. No measured case had a halogen, a precursor or a large ligand, or was on Mo or a compound."], "this_network": {"fragments": 76, "steps": {"with a saddle": 125, "with an estimated top": 1}, "layers": 17}, "how_steps_are_given": "Each functional's list is the reaction energy and the barrier (electronic, in eV), and log10 of the rate constant per second at 200, 300 and 400 °C. All are for the bare face, and count from reactants that lie apart, so crowding changes them. A rate is the constant times each reactant's coverage, and a landing's is for one site at its dose's pressure. The bonds and the prefactor are rev-vdW-DF2's, and the prefactor goes with the electronic barrier at 300 °C. The lists of fastest steps rank only scissions, chosen transfers and desorption, and not additions or most other reverse steps, which may be faster.", "cycle": {"simulation": "rev-vdW-DF2's at 100 °C", "outcome": "self-limited growth", "its last cycle's balance for each Cu atom, to two figures, without traces but with side reactions, which an endless supply of gas can make huge": "0.5 [Cu(Me-amd)]2(g) + 0.78 CH3CH2OH(g) → Cu(s) + 0.94 HMe-amd(g) + 0.061 CH3NC(CH3)NCH2(g) + 0.78 CH3CHO(g) + 0.34 H2(g)", "route": "One closed route along that cycle's net flows, for one unit of Cu. Others run beside it, so its net reaction needn't be the balance.", "net": {"reaction": "1/2 [Cu(Me-amd)]2(g) + 1/2 CH3CH2OH(g) → Cu(s) + HMe-amd(g) + 1/2 CH3CHO(g)", "electronic energy, and free energy at 200, 300 and 400 °C with each gas at 1 bar, in eV": {"rev-vdW-DF2": [-0.25, -0.77, -0.87, -0.97], "r²SCAN+rVV10": [-0.36, -0.88, -0.98, -1.08], "optB88-vdW": [-0.21, -0.72, -0.82, -0.92], "RPBE": [-0.31, -0.82, -0.92, -1.02]}, "agreement": "The functionals agree on the sign at 300 °C, where they differ by up to 0.16 eV, or 18% of its mean size.", "by_other_methods": {"about": "Enthalpy at 298 K, partly from measurement. The gases and the solid's free atoms are in each method, in Gaussians, with rev-vdW-DF2's vibrations. The atoms condense by their elements' measured enthalpies of sublimation (CRC Handbook, 2000), and a compound forms from its elements in rev-vdW-DF2. It has no spin–orbit coupling, whose lowering of a heavy atom would put deposition further downhill. No rate or simulation uses it. Against the tabulated enthalpies of 12 reductions of gaseous halides and oxides by H₂, the mean absolute error was 0.46 eV (20% of the mean size) in ωB97M-V, 0.55 (23%) in ωB97M(2) and 0.35 (15%) in CCSD(T). So ωB97M-V missed our pass mark (0.5 eV and 15%). On the 26 reactions by which the slabs' methods were checked, the mean absolute error was 0.72 eV (21% of the mean size) in ωB97M-V, 0.85 (25%) in ωB97M(2) and 0.32 (9.4%) in CCSD(T). On the 3 that burn ligands, the mean absolute error was 1.68 eV (2.7% of the mean size) in ωB97M-V, 1.68 (2.7%) in ωB97M(2) and 0.32 (2.1%) in CCSD(T) (on the 1 that gave a value). No scored case had Rh or Ir.", "enthalpy_at_25_°C_eV": {"CCSD(T)": 0.19, "ωB97M-V": -0.28, "ωB97M(2)": 0.09}}}, "doses": [{"dose": "[Cu(Me-amd)]2", "sum": "1/2 [Cu(Me-amd)]2(g) → Cu(s) + Me-amd*", "steps": [{"step": "[Cu(Me-amd)]2(g) → 2 Cu(Me-amd)*", "times": "1/2", "rev-vdW-DF2": [-1.47, 0.0, 3.7, 3.6, 3.6], "r²SCAN+rVV10": [-2.26, 0.0, 3.7, 3.6, 3.6], "optB88-vdW": [-1.63, 0.0, 3.7, 3.6, 3.6], "RPBE": [0.97, 0.97, -12.7, -10.7, -9.3]}, {"step": "Cu(Me-amd)* → Cu* + Me-amd*", "rev-vdW-DF2": [0.08, 0.15, 11.3, 11.5, 11.7], "r²SCAN+rVV10": [0.14, 0.2, 10.7, 11.0, 11.3], "optB88-vdW": [0.07, 0.13, 11.4, 11.6, 11.8], "RPBE": [-0.04, 0.13, 11.5, 11.7, 11.9], "bonds_at_the_saddle": "Cu–N 2.87 Å", "log10_prefactor": 12.8}, {"step": "Cu* → Cu(s)", "reaction_energy_eV": {"rev-vdW-DF2": -0.81, "r²SCAN+rVV10": -0.97, "optB88-vdW": -0.76, "RPBE": -0.7}}]}, {"dose": "CH3CH2OH", "sum": "Me-amd* + 1/2 CH3CH2OH(g) → HMe-amd(g) + 1/2 CH3CHO(g)", "steps": [{"step": "CH3CH2OH(g) → CH3CH2OH*", "times": "1/2", "rev-vdW-DF2": [-0.48, 0.0, 5.1, 5.0, 5.0], "r²SCAN+rVV10": [-0.66, 0.0, 5.1, 5.0, 5.0], "optB88-vdW": [-0.55, 0.0, 5.1, 5.0, 5.0], "RPBE": [0.17, 0.17, -0.2, 0.3, 0.7]}, {"step": "Me-amd* + CH3CH2OH* → HMe-amd* + CH3CH2O*", "times": "1/2", "rev-vdW-DF2": [-0.12, 0.0, 12.2, 12.0, 11.9], "r²SCAN+rVV10": [-0.16, 0.0, 12.5, 12.3, 12.1], "optB88-vdW": [-0.12, 0.0, 12.3, 12.1, 11.9], "RPBE": [-0.06, 0.37, 8.2, 8.7, 9.1], "bonds_at_the_saddle": "O–H 1.19 Å, N–H 1.29 Å", "log10_prefactor": 12.0}, {"step": "CH3CH2O* → CH3CHO* + H*", "times": "1/2", "rev-vdW-DF2": [0.69, 1.17, 2.8, 4.7, 6.1], "r²SCAN+rVV10": [0.79, 1.22, 2.3, 4.3, 5.7], "optB88-vdW": [0.74, 1.22, 2.3, 4.3, 5.7], "RPBE": [0.38, 1.18, 2.8, 4.7, 6.1], "bonds_at_the_saddle": "C–H 1.73 Å", "log10_prefactor": 15.1}, {"step": "Me-amd* + H* → HMe-amd*", "times": "1/2", "rev-vdW-DF2": [-0.02, 0.79, 5.1, 6.5, 7.5], "r²SCAN+rVV10": [0.19, 0.92, 3.7, 5.3, 6.5], "optB88-vdW": [-0.05, 0.83, 4.6, 6.1, 7.2], "RPBE": [-0.26, 0.82, 4.7, 6.2, 7.3], "bonds_at_the_saddle": "N–H 1.51 Å", "log10_prefactor": 13.4}, {"step": "HMe-amd* → HMe-amd(g)", "rev-vdW-DF2": [1.0, 1.0, 7.5, 9.1, 10.3], "r²SCAN+rVV10": [1.24, 1.24, 4.8, 7.0, 8.4], "optB88-vdW": [1.09, 1.09, 6.5, 8.3, 9.6], "RPBE": [-0.1, 0.0, 13.0, 13.1, 13.1], "log10_prefactor": 17.9}, {"step": "CH3CHO* → CH3CHO(g)", "times": "1/2", "rev-vdW-DF2": [0.36, 0.36, 12.5, 13.0, 13.1], "r²SCAN+rVV10": [0.53, 0.53, 10.7, 11.5, 12.0], "optB88-vdW": [0.41, 0.41, 12.0, 12.5, 12.9], "RPBE": [-0.14, 0.0, 13.0, 13.1, 13.1], "log10_prefactor": 16.1}]}]}, "competing_reactions": {"fastest_steps_of_each_reactant_and_ligand": {"Cu(Me-amd)*": [{"step": "Cu(Me-amd)* → Cu* + Me-amd*", "values": "as above"}, {"step": "Cu(Me-amd)* + H* → Cu* + HMe-amd*", "note": "Its top is the highest of several saddles.", "rev-vdW-DF2": [0.05, 0.77, 6.0, 7.3, 8.3], "r²SCAN+rVV10": [0.33, 0.94, 4.1, 5.8, 7.0], "optB88-vdW": [0.02, 0.79, 5.6, 7.1, 8.1], "RPBE": [-0.3, 0.68, 6.8, 8.1, 8.9], "bonds_at_the_saddle": "Cu–N 1.99 Å, N–H 1.57 Å", "log10_prefactor": 14.1}, {"step": "Cu(Me-amd)* → Cu(CH3NC(CH3)NCH2)* + H*", "rev-vdW-DF2": [0.6, 1.01, 4.5, 6.0, 7.2], "r²SCAN+rVV10": [0.45, 1.03, 4.3, 5.9, 7.1], "optB88-vdW": [0.71, 1.06, 3.9, 5.6, 6.8], "RPBE": [0.49, 1.03, 4.2, 5.8, 7.0], "bonds_at_the_saddle": "C–H 1.79 Å", "log10_prefactor": 14.9}, {"step": "Cu(Me-amd)* → Cu(Me-amd)(g)", "rev-vdW-DF2": [3.0, 3.0, -11.6, -6.2, -2.5], "r²SCAN+rVV10": [3.62, 3.62, -18.2, -11.6, -7.1], "optB88-vdW": [3.09, 3.09, -12.6, -7.0, -3.2], "RPBE": [1.47, 1.47, 4.7, 7.2, 9.0], "log10_prefactor": 20.2}], "CH3CH2OH*": [{"step": "CH3CH2OH* → CH3CH2OH(g)", "rev-vdW-DF2": [0.48, 0.48, 11.3, 12.0, 12.5], "r²SCAN+rVV10": [0.66, 0.66, 9.4, 10.5, 11.2], "optB88-vdW": [0.55, 0.55, 10.6, 11.4, 12.0], "RPBE": [-0.17, 0.0, 13.0, 13.1, 13.1], "log10_prefactor": 16.3}, {"step": "Me-amd* + CH3CH2OH* → HMe-amd* + CH3CH2O*", "values": "as above"}, {"step": "CH3CH2OH* → CH3CH2O* + H*", "rev-vdW-DF2": [-0.09, 1.12, 2.8, 4.6, 5.8], "r²SCAN+rVV10": [-0.35, 1.07, 3.4, 5.0, 6.2], "optB88-vdW": [-0.07, 1.16, 2.3, 4.2, 5.5], "RPBE": [0.19, 1.31, 0.8, 2.9, 4.4], "bonds_at_the_saddle": "O–H 1.41 Å", "log10_prefactor": 14.4}], "Me-amd*": [{"step": "Me-amd* + CH3CH2OH* → HMe-amd* + CH3CH2O*", "values": "as above"}, {"step": "Me-amd* → CH3NC(CH3)NCH2* + H*", "rev-vdW-DF2": [0.62, 1.21, 1.4, 3.4, 4.8], "r²SCAN+rVV10": [0.46, 1.18, 1.7, 3.6, 5.0], "optB88-vdW": [0.7, 1.29, 0.6, 2.7, 4.2], "RPBE": [0.85, 1.39, -0.5, 1.8, 3.4], "bonds_at_the_saddle": "C–H 1.85 Å", "log10_prefactor": 14.0}]}, "the_precursor_alone": {"about": "One dose and purge of the precursor on the clean face at 400 °C, in rev-vdW-DF2's simulation.", "gases_given_off_less_taken_up_per_nm2": {"CH3NC(CH3)NCH2(g)": 120000, "[Cu(Me-amd)]2(g)": -120000, "HMe-amd(g)": 120000, "H2(g)": 2400, "CH3CHNCH3(g)": 78, "HCN(g)": 76, "CH3NCCH2(g)": 0.046}, "left_on_each_nm2": {"CN*": 2.0}, "one_of_its_routes": "[Cu(Me-amd)]2(g) → 2 Cu(s) + HMe-amd(g) + CH3NC(CH3)NCH2(g)", "steps": [{"step": "[Cu(Me-amd)]2(g) → 2 Cu(Me-amd)*", "values": "as above"}, {"step": "Cu(Me-amd)* → Cu* + Me-amd*", "times": "2", "values": "as above"}, {"step": "Me-amd* → CH3NC(CH3)NCH2* + H*", "values": "as above"}, {"step": "Me-amd* + H* → HMe-amd*", "values": "as above"}, {"step": "HMe-amd* → HMe-amd(g)", "values": "as above"}, {"step": "CH3NC(CH3)NCH2* → CH3NC(CH3)NCH2(g)", "rev-vdW-DF2": [1.54, 1.54, 2.7, 5.4, 7.3], "r²SCAN+rVV10": [2.03, 2.03, -2.5, 1.1, 3.6], "optB88-vdW": [1.55, 1.55, 2.6, 5.3, 7.2], "RPBE": [0.09, 0.09, 13.0, 13.1, 13.1], "log10_prefactor": 19.0}, {"step": "Cu* → Cu(s)", "times": "2", "values": "as above"}]}, "by_thermodynamics": {"about": "Each reactant's most favourable overall reaction by itself or with the film, whatever its rate, among the calculated solids and this network's gases, by rev-vdW-DF2's free energy at 300 °C.", "[Cu(Me-amd)]2": {"reaction": "[Cu(Me-amd)]2(g) → 2 Cu(s) + 7/2 C(s) + 2 N2(g) + 9/2 CH4(g)", "electronic energy, and free energy at 200, 300 and 400 °C with each gas at 1 bar, in eV": {"rev-vdW-DF2": [-3.66, -7.67, -8.4, -9.12], "r²SCAN+rVV10": [-4.01, -8.01, -8.75, -9.47], "optB88-vdW": [-3.77, -7.77, -8.5, -9.22], "RPBE": [-4.33, -8.33, -9.06, -9.79]}, "agreement": "The functionals agree on the sign at 300 °C, where they differ by up to 0.66 eV, or 8% of its mean size."}, "CH3CH2OH": {"reaction": "CH3CH2OH(g) → 1/2 CO2(g) + 3/2 CH4(g)", "electronic energy, and free energy at 200, 300 and 400 °C with each gas at 1 bar, in eV": {"rev-vdW-DF2": [-0.68, -1.36, -1.48, -1.6], "r²SCAN+rVV10": [-0.68, -1.36, -1.48, -1.6], "optB88-vdW": [-0.71, -1.4, -1.52, -1.63], "RPBE": [-0.92, -1.61, -1.72, -1.84]}, "agreement": "The functionals agree on the sign at 300 °C, where they differ by up to 0.24 eV, or 15% of its mean size."}}, "decomposition_in_the_gas": {"method": "Single points in Gaussian bases in our DFT code, on PBE0-D3(BJ) structures, for the single steps that a search with the learned potential OrbMol-v2 found likeliest. Saddles have transition-state theory's rates, and bonds that break without one a ceiling, from rejoining at every collision. The rates are for 10 Pa of the vapour in 100 Pa of N2, and are forward ones alone, so less is lost where the products rejoin. Surfaces, chains and routes of several steps aren't counted, and can be far faster. Against 5 measured rates of silanes' and aluminium alkyls' eliminations at high pressure, the rates were off by a mean factor of 18.1 in ωB97M-V, 19.8 in PBE0-D3(BJ) and 86.0 in r²SCAN-D4. As free-energy barriers, in ωB97M-V, 8 differences between them of over 0.2 eV (0.68 on average) were 29% off, and 100% had the right sign. So ωB97M-V missed our pass mark (tenfold, with differences under 50% off and 85% right in sign). No transition metal's rate was checked, nor the slowing at low pressure. These rates aren't in the simulation.", "[Cu(Me-amd)]2": {"fastest_at_400_°C": "Cu(Me-amd) → CuH + CH3NC(CH3)NCH2", "doubts": ["These are the rates of the route through single Cu(Me-amd) alone, and neither the vapour's rate nor a ceiling on it: at 300 °C it's mostly oligomers, which may decompose far faster by themselves."], "log10 of the calculated channels' forward rate per second at 200, 300 and 400 °C": {"ωB97M-V": [-14.0, -7.5, -3.3], "PBE0-D3(BJ)": [-16.1, -9.0, -4.3], "r²SCAN-D4": [-18.1, -10.8, -6.0], "ωB97M(2)": [-18.1, -10.6, -5.7], "CCSD(T)": [-17.8, -10.3, -5.5]}, "notes_on_the_results": {"doubts": ["The splitting of Cu2(Me-amd)2 isn't counted as decomposition. In ωB97M-V, under 0.1% of the formula units in 10 Pa are single Cu(Me-amd) at 100 °C, and under 0.1% at 400 °C. The total lacks their reactions with each other, and the oligomers' own channels."]}}, "CH3CH2OH": {"fastest_at_400_°C": "CH3CH2OH → C2H4 + H2O", "log10 of the calculated channels' forward rate per second at 200, 300 and 400 °C": {"ωB97M-V": [-16.4, -11.2, -7.5], "PBE0-D3(BJ)": [-16.1, -10.9, -7.2], "r²SCAN-D4": [-14.7, -9.7, -6.2], "ωB97M(2)": [-16.9, -11.6, -7.8], "CCSD(T)": [-17.1, -11.8, -7.9]}}}}, "simulated_growth": {"about": "Simulated every 25 °C. Growth is the metal's atoms a nm² in the last cycle, and counts from 0.15. It's unlimited, as in chemical vapour deposition, if it's over 30 or if a dose of the precursor by itself still deposits over a quarter as much after 200 to 1,900 s of it, on the shared steps, which lack any traps or routes that this cycle's add. That deposit may then still be changing, by tenfold or more. What one reactant deposits otherwise is named at about that share, and etching is a net loss of the metal. Such rates assume an endless supply of gas. Self-limited growth needn't be saturated, since the cycle may clear the residues that stop a reactant by itself. A window is where growth is self-limited, the metal's share of the deposit is within 9 at.% of the film's, the precursor doesn't go on depositing with its residues, and no foreign solid is named. One is named only if it's favoured at the end of every dose (in unlimited growth, of the precursor's), among the elements and the incomplete set of compounds, nearly all binary, that were calculated. The face also has to hold over one atom a nm² of each of its foreign elements, even if only in whole ligands, so a solid may be favoured within a window too. Of several, the one that gains most for each of its atoms is named, though another may be more stable. Wherever growth passed those tests as self-limited, up to five cycles were also run with the precursor's dose 100 times as long, and likewise with that of any co-reactant with Al or Zn. The precursor's part of a deposit is its metal, and that co-reactant's is all the rest. Unless that part was then under 4.5 atoms a nm², or under 7.5 times the usual growth, whole runs followed with the dose 10 and 100 times as long, and one that swings gives its mean. A rise from one length to the next is steep if each usual dose's length adds over 0.15 atoms a nm², and over a quarter of the usual growth. Growth doesn't count as self-limited where that part passes 45 atoms a nm² (80 for the precursor on a metal, with a co-reactant of Si or B, or with one of Al or Zn where the precursor alone deposits under 0.15) with or after a steep rise, even if it then levels off. Where the hundredfold dose gave under 45, but over 13.5 and over 22.5 times the usual growth, a dose 1,000 times as long was run too, which counts only if its own rise is steep. All those runs start from the clean face, which a longer dose can poison sooner, so a rise can be missed. The amounts are given up to 400 °C, and not for the further runs. All four functionals put every checked deposition from a halide, a carbonyl or RuO4 too far uphill, by about half of its enthalpy's mean size, so a lack of growth, or etching, may be false even where they agree.", "doubt": "As the precursor lands, a ligand already lets go of much of its hold on the metal, so its binding includes that, and its first barriers aren't those of the whole molecule. Whether a search finds such a form is partly chance, and can make similar precursors' binding differ by over 2 eV. The precursor's carbon has no sink in the model's main runs, so any that stays shuts the face, and limits the growth by assumption. A lack of deposition by the precursor alone, or a window's upper end, is therefore no sign that it's stable. In the other limit, if its carbon can also become graphite with no barrier, which may be too easy, the precursor alone first goes on depositing at 125 °C in rev-vdW-DF2. Only bare C atoms and chains become graphite, so any other fragments can jam the face, and delay that by over 100 K.", "rev-vdW-DF2": {"outcomes": {"50 to 100 °C": "self-limited growth", "125 °C": "growth; the deposit rises steeply with a longer dose of [Cu(Me-amd)]2, to several layers", "150 to 375 °C": "unlimited growth", "400 to 525 °C": "unlimited growth, with solid C favoured", "550 to 650 °C": "unlimited growth"}, "°C": [100, 150, 200, 250, 300, 350, 400], "Cu in a cycle": [3.2, 7.5, 140, 2400, 24000, 120000, 240000], "Cu from the precursor alone, with no sink for its carbon": [0.11, 6.2, 170, 2400, 23000, 120000, 240000], "Cu from the precursor alone, if its residues can form solids, and its carbon graphite, with no barrier": [0.11, 6.2, 170, 2400, 23000, 120000, 240000], "atoms a nm² in a cycle with longer doses of [Cu(Me-amd)]2": {"100 °C": {"times as long": [1, 10, 100], "Cu": [3.2, 6.3, 37]}, "125 °C": {"times as long": [1, 10, 100], "Cu": [5.3, 28, 250]}}, "still_changing_in_the_last_cycle": "175 to 200 °C", "C left in broken ligands by its first dose": [0.28, 2.1, 1.2, 0.32, 0.34, 1.1, 2.0]}, "r²SCAN+rVV10": {"outcomes": {"50 to 75 °C": "self-limited growth", "100 to 275 °C": "unlimited growth", "300 to 650 °C": "unlimited growth, with solid C favoured"}, "°C": [100, 150, 200, 250, 300, 350, 400], "Cu in a cycle": [5.1, 41, 89, 2200, 34000, 170000, 240000], "Cu from the precursor alone, with no sink for its carbon": [1.7, 37, 81, 1800, 33000, 170000, 240000], "Cu from the precursor alone, if its residues can form solids, and its carbon graphite, with no barrier": [1.7, 37, 81, 1800, 33000, 170000, 240000], "atoms a nm² in a cycle with longer doses of [Cu(Me-amd)]2": {"50 °C": {"times as long": [1, 10, 100], "Cu": [0.2, 1.5, 8.9]}}, "still_changing_in_the_last_cycle": "175 °C", "C left in broken ligands by its first dose": [0.32, 1.7, 4.7, 1.5, 1.5, 2.0, 4.1]}, "optB88-vdW": {"outcomes": {"50 to 125 °C": "self-limited growth", "150 to 400 °C": "unlimited growth", "425 to 500 °C": "unlimited growth, with solid C favoured", "525 to 650 °C": "unlimited growth"}, "°C": [100, 150, 200, 250, 300, 350, 400], "Cu in a cycle": [3.2, 4.7, 31, 520, 5800, 36000, 170000], "Cu from the precursor alone, with no sink for its carbon": [0.13, 1.8, 30, 490, 5600, 36000, 160000], "Cu from the precursor alone, if its residues can form solids, and its carbon graphite, with no barrier": [0.13, 1.8, 30, 490, 5600, 36000, 160000], "atoms a nm² in a cycle with longer doses of [Cu(Me-amd)]2": {"50 °C": {"times as long": [1, 10, 100], "Cu": [0.46, 1.5, 5.2]}, "125 °C": {"times as long": [1, 10, 100], "Cu": [3.2, 5.7, 31]}}, "still_changing_in_the_last_cycle": "175 to 200 °C", "C left in broken ligands by its first dose": [0, 0.39, 0.29, 0.1, 0.036, 0.19, 0.43]}, "RPBE": {"outcomes": {"50 to 400 °C": "no growth of Cu", "425 to 650 °C": "unlimited growth"}, "°C": [100, 150, 200, 250, 300, 350, 400], "Cu in a cycle": [0, 0, 0, 0, 0, 0.012, 0.12], "Cu from the precursor alone, with no sink for its carbon": [0, 0, 0, 0, 0, 0.012, 0.12], "Cu from the precursor alone, if its residues can form solids, and its carbon graphite, with no barrier": [0, 0, 0, 0, 0, 0.012, 0.12], "C left in broken ligands by its first dose": [0, 0, 0, 0, 0, 0, 0], "at_400_°C_where_the_cycles_give_no_growth": {"left_on_each_nm2": {}, "most_limiting_step": "Cu(Me-amd)(g) → Cu(Me-amd)*, in the dose and purge of [Cu(Me-amd)]2. Its barrier on the bare face is 0.00 eV. Made ten times faster both ways, it raises the growth a few cycles later from 0.12 to 0.35, the most of 7 tried that pile up no residue. Over the last 20 of 200 more cycles the mean growth is 0.35 with that haste, and 0.12 without."}}, "rev-vdW-DF2, if every adsorbate crowds every other": {"50 to 125 °C": "self-limited growth", "150 to 375 °C": "unlimited growth", "400 to 525 °C": "unlimited growth, with solid C favoured", "550 to 650 °C": "unlimited growth"}}, "one_simulated_cycle": {"about": "Cycle 21 of rev-vdW-DF2's simulation at 100 °C, on each nm². Only the largest amounts are given.", "doses": [{"dose": "[Cu(Me-amd)]2", "gases_given_off_less_taken_up": {"[Cu(Me-amd)]2(g)": -1.6, "HMe-amd(g)": 0.37, "CH3NC(CH3)NCH2(g)": 0.2}, "left_after_its_purge": {"Me-amd*": 2.6}}, {"dose": "CH3CH2OH", "gases_given_off_less_taken_up": {"HMe-amd(g)": 2.6, "CH3CH2OH(g)": -2.5, "CH3CHO(g)": 2.5, "H2(g)": 1.1}, "left_after_its_purge": {}}]}, "simulated_window_up_to_400_°C": {"rev-vdW-DF2": "50 to 100 °C", "r²SCAN+rVV10": "50 to 75 °C", "optB88-vdW": "50 to 125 °C", "RPBE": "none", "agreement": "The functionals disagree on whether there is one.", "rev-vdW-DF2, if every adsorbate crowds every other": "50 to 125 °C", "what the precursor's own deposition leaves of each window if its carbon can also become graphite with no barrier": {"rev-vdW-DF2": "50 to 100 °C", "r²SCAN+rVV10": "50 to 75 °C", "optB88-vdW": "50 to 125 °C"}}}